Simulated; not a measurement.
{"material": "amorphous As₁₆In₈Te₇₆", "nominal_atomic_percent": {"As": 16.0, "In": 8.0, "Te": 76.0}, "how_its_cells_were_made": "A learned potential (a NEP) cooled 6 melts of about 100 atoms (starting temperature 1200 K) at 0.7 K/ps, under 0.3 GPa, and another, PET-MAD, annealed them. VASP, in r²SCAN+rVV10 without spin, then relaxed each glass's atoms and volume at 0 K. The melts were cooled under a load, which was chosen to bring six trial glasses near their measured densities. So fast a quench leaves more disorder than a real glass has, and the composition may really crystallise or unmix.", "cell": "Number 1 of 6. One cell's values scatter about the glass's.", "atoms_in_the_cell": {"As": 16, "In": 8, "Te": 76}, "structure": {"method": "A learned potential's quench, last relaxed in r²SCAN+rVV10 by our DFT code.", "cubic_cell_side_angstrom": 15.177, "positions_angstrom": {"As": [[11.05, 3.65, 3.58], [3.78, 0.88, 13.83], [6.91, 13.63, 0.07], [13.04, 14.82, 14.57], [12.69, 1.31, 12.77], [1.39, 5.81, 12.12], [6.73, 9.79, 6.53], [4.88, 8.11, 0.97], [9.38, 7.74, 14.78], [4.53, 13.13, 6.95], [2.8, 2.79, 15.07], [6.18, 14.33, 2.34], [8.0, 12.51, 12.02], [1.79, 14.56, 13.78], [3.35, 12.89, 14.8], [14.65, 11.89, 12.75]], "In": [[7.8, 5.11, 12.27], [11.89, 0.59, 6.06], [9.58, 12.58, 3.23], [7.56, 0.4, 6.04], [6.92, 3.2, 8.61], [14.01, 3.09, 1.27], [5.38, 6.52, 8.86], [2.26, 7.88, 6.31]], "Te": [[13.69, 9.42, 12.75], [10.52, 0.0, 12.07], [3.98, 6.05, 12.43], [9.14, 1.0, 3.76], [9.46, 13.63, 0.59], [0.1, 2.23, 8.47], [6.62, 10.09, 9.19], [2.81, 11.91, 5.34], [14.69, 10.72, 3.79], [10.3, 9.86, 2.63], [1.0, 3.25, 6.03], [3.32, 1.98, 11.47], [11.07, 7.11, 12.89], [3.03, 14.42, 8.65], [9.98, 10.36, 14.74], [14.12, 9.29, 9.46], [10.33, 4.42, 13.33], [8.94, 8.41, 6.46], [0.65, 5.87, 7.51], [6.59, 12.1, 3.64], [4.79, 0.18, 5.58], [1.09, 4.14, 2.74], [5.11, 4.1, 0.06], [4.02, 9.51, 3.04], [7.94, 6.23, 3.82], [8.02, 5.66, 9.44], [11.81, 1.14, 1.15], [14.27, 0.12, 11.03], [13.8, 4.56, 14.01], [8.69, 12.77, 5.99], [6.25, 11.09, 0.24], [13.3, 2.61, 4.47], [7.26, 12.85, 9.53], [2.99, 8.86, 14.34], [0.89, 0.4, 4.91], [8.66, 4.79, 1.45], [3.6, 13.97, 2.02], [2.71, 1.84, 2.4], [1.47, 10.43, 7.26], [5.17, 7.53, 6.22], [12.88, 5.69, 10.28], [6.93, 3.7, 5.77], [7.7, 8.9, 3.07], [11.1, 3.62, 10.28], [13.03, 12.83, 10.85], [8.33, 0.84, 8.73], [7.18, 7.62, 13.31], [4.08, 3.89, 8.71], [13.99, 6.32, 4.58], [12.86, 12.18, 5.91], [6.69, 2.49, 12.35], [7.31, 2.46, 2.05], [1.39, 10.88, 11.23], [10.06, 4.66, 5.84], [4.13, 4.19, 5.91], [3.99, 5.84, 1.99], [10.9, 13.55, 7.68], [1.61, 11.01, 0.27], [13.04, 11.3, 1.59], [12.11, 7.74, 8.43], [10.03, 10.8, 11.87], [3.38, 12.77, 10.83], [8.82, 1.44, 13.79], [14.61, 14.96, 7.19], [1.81, 7.87, 3.52], [0.19, 0.26, 0.55], [3.98, 8.12, 10.59], [0.87, 3.18, 12.26], [5.87, 11.08, 12.67], [13.1, 8.83, 5.14], [12.35, 5.67, 2.34], [9.55, 9.08, 9.19], [14.0, 8.89, 0.38], [11.85, 3.14, 7.54], [12.25, 13.87, 3.73], [0.68, 6.38, 14.62]]}}, "density": {"method": "The volume that VASP's r²SCAN+rVV10 gave after the learned potential's quench.", "known_error": "It was about 4% under the measured density in 32 chalcogenide glasses and films.", "g_per_cm3": 5.61}, "thermal_conductivity": {"method": "Calculated by the harmonic theory of Allen and Feldman, in r²SCAN+rVV10 without spin, by our plane-wave PAW DFT code. That relaxed the cell's atoms again at its volume, to 0.003 eV/Å, and found its force constants by perturbation theory, at 300 eV and Γ. They were interpolated to 4×4×4 wavevectors. The long-ranged forces of the Born charges are left out in this cell, where the filled and empty levels at that k-point, which may be a defect's, lie within 0.5 eV, and the levels there are smeared by 0.05 eV. A mode's diffusivity sums its couplings to the others by the heat flux, and we gave that sum's delta function a Gaussian's standard deviation of 0.26 meV, which is four spacings of the lower half of the modes. The modes have Bose–Einstein statistics, and the structure is frozen at every temperature. Anharmonicity, the long free paths of sound waves, any electrons' heat and a film's interfaces are left out.", "known_error": "It usually reads low, and it failed its check on changes. For about 35 chalcogenide glasses and films at room temperature, it gave a median of about 0.75 of the measured value, and 0.6 to 1.15 for eight in ten. Most bulk selenides read about 0.7, as did Ge₂Sb₂Te₅, the best-measured film, while one laboratory's films and two Te-rich glasses mostly read high. It followed the changes among bulk Ge–Ga–Se glasses, but among like tellurides it did worse than assuming none. Other temperatures are unchecked, and many such glasses soften or crystallise below 600 K.", "at_300_k_w_per_m_k": 0.13, "along_x_y_and_z_at_300_k_w_per_m_k": [0.132, 0.141, 0.117], "by_temperature_w_per_m_k": {"100 K": 0.124, "150 K": 0.128, "200 K": 0.129, "250 K": 0.13, "300 K": 0.13, "400 K": 0.131, "500 K": 0.131, "600 K": 0.131}}, "run_times": ["r²SCAN+rVV10 relaxation, perturbation theory and Allen–Feldman sums in our DFT code (100 atoms): 3,192 s on 16 vCPUs (AMD EPYC)."]}